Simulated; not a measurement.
{"step": "RhCl3* → RhCl2* + Cl*", "covered_by": "CH3*, 8 in the cell, or 7.9 a nm²", "face": "RhAl(110)", "about": "Part of a network of reactions for the thermal atomic layer deposition of RhAl on itself. The slab was cut from the crystal at rev-vdW-DF2's lattice (a = 2.990 Å), and is 6.4 Å thick, with its lowest 50% of atoms held and Al and Rh outermost. In rev-vdW-DF2 it had the lowest surface energy of 8 endings of 5 low-index faces that aren't polar, each in its smallest cell, at chemical potentials midway between those of the film's equilibria with its two neighbouring solids. In rev-vdW-DF2's tests of this slab with Cl, CO and an adatom, a finer k-mesh than the energies' moved an energy of adsorption by up to 0.04 eV (2.3%), a wider cell (where the site was the same) by 0.009 eV (0.5%), and more held layers by 0.06 eV (3.7%), where the percentages are of those energies' mean size.", "method": "Plane-wave PAW DFT in our DFT code. rev-vdW-DF2 made the structures and vibrations, from starts that learned potentials proposed, and r²SCAN+rVV10, optB88-vdW and RPBE are single points on those structures. optB88-vdW is close kin to rev-vdW-DF2, so their agreement shows little. RPBE has no dispersion, so it binds large fragments too weakly, to the slab and to each other. A star marks what is adsorbed. Energies are electronic, with no zero-point energy unless they say so. PET-MAD ran with D3 dispersion. The slab is Al32Rh32, with its lowest 32 atoms held, in a cell of 1.01 nm² by 22.5 Å, with a dipole correction. Its k-mesh is 2×2 shifted for structures and 3×3 for energies, which are extrapolated from a Gaussian smearing of 0.2 eV. Each energy had a search for lower electronic states. rev-vdW-DF2's also tested for a magnet, and the other methods have spin only where it found one. In a bond or a structure the slab's atoms are marked (s) and the layer's (l), and z is from the slab's highest atom under the layer alone. Atoms count as bonded within 1.22 times the sum of their covalent radii plus 0.1 Å, and hollows of different stacking aren't told apart. Wavenumbers are with the slab held still, so by the reduced mass the stretch of a bond to one of its atoms is too low, by up to about half where that atom is much the lighter. The layer is held still too, so the stretch of a heavy atom's bond to one of its light atoms can be several times too low. The layer's copies are spectators, and whatever the equation names is added to them. Every structure has that same count, which stay whole on the slab but are arranged anew, and its energy is taken against the layer alone, as its own search arranged it, which needn't be the lowest way. What is added can squeeze the spectators into the rest of a small cell, which can cost more than on a wide face at this coverage. Only a metal atom that is added, bare or in a complex, may bond to spectators, and not if one of its ligands is their like. Any other bond to one counts as another species, and so as another step. Whether such a layer would form, or last at a process's temperature, isn't tested here. Each reactant and product is at its lowest found, in a cell of its own with the whole layer. But RhCl3* was sought by landing the free molecule, so a lower form may lie behind a barrier. A path may pass through such a form, and the values still count from the given one.", "the_layer_alone_in_rev-vdW-DF2": {"copies_by_their_bonds": {"C to 1 Rh": 8}}, "search": "The learned potential PET-MAD began 18 scans and 40 guesses with the bonds half made, tried tops in 64 further arrangements of the spectators, and refined the lowest. DFT tried 3 of its lowest paths, and a lower one may exist. Moves between sites, of the spectators too, are taken to be faster than the step.", "known_errors": ["Against 15 barriers of small molecules on Ru, Rh, Ir and NiAl, derived from measurements (three are those of functionals that match molecular beams, one of them RPBE), the mean absolute error was 0.41 eV (46% of the mean size) in rev-vdW-DF2, 0.50 (55%) in r²SCAN+rVV10, 0.35 (39%) in optB88-vdW and 0.16 (18%) in RPBE. On average rev-vdW-DF2 put the 7 from the gas 0.56 eV (77%) too low, the 5 splittings on the surface 0.29 eV (31%) too low and the 3 recombinations 0.28 eV (22%) too high. In rev-vdW-DF2, 29 differences between them of over 0.2 eV (0.87 on average) were 58% off, and 86% had the right sign. So rev-vdW-DF2 missed our pass mark (0.2 eV and 25%, with differences under 50% off and 85% right in sign). RPBE met it. Trends between faces are barely tested. No measured case had a halogen, a precursor or a large ligand, or was on Mo or a silicide.", "In all 26 whole reactions that were checked against tabulated enthalpies (of metal halides, carbonyls and RuO₄), all four methods put the way from the gaseous precursor to the film too far uphill, by a mean 1.6 to 1.9 eV a molecule (47% to 57% of the mean size). Their spread doesn't show this error, and how it's shared among the steps is unknown.", "That check is of clean faces. Among spectators only two values were checked, water's binding among O on Ru and CO's barrier to burning among O on Rh (with 0.44 of a layer, against the measured 0.5), and the mean absolute error was 0.18 eV (20% of the mean size) in rev-vdW-DF2, 0.33 (37%) in r²SCAN+rVV10, 0.18 (21%) in optB88-vdW and 0.27 (30%) in RPBE. These are too few for a pass.", "A lower arrangement may exist. A fragment that is no step's reactant has seldom had such a start.", "Of 161 random states and tops on covered faces, a search twice as long from another seed found one lower by over 0.1 eV for 29 (18%), by 1.12 eV at most, and only a higher one for 25. It found one for 1 of the 2 that had none.", "In 14 random cases with no spin in the narrower cells, VASP's r²SCAN+rVV10 gave the saddles' heights over their two ends within 0.008 eV of this program's on average (1.0% of their mean size), and 0.04 eV at worst."], "outcome": "The top is a saddle that was converged on DFT's forces, with a negative curvature along its mode. DFT relaxations from its two sides gave the structures before and after it. Those could stop at 0.05 eV/Å, so either may be a shelf and no true minimum.", "top_above_the_reactants_eV": {"covered": {"rev-vdW-DF2": 0.49, "r²SCAN+rVV10": 0.65, "optB88-vdW": 0.39, "RPBE": 0.27, "range": "0.38 eV, 84% of their mean size (0.26 eV without RPBE)"}, "clean": {"rev-vdW-DF2": 0.08, "r²SCAN+rVV10": 0.24, "optB88-vdW": 0.06, "RPBE": 0.05}}, "top_above_the_free_molecule_eV": {"covered": {"rev-vdW-DF2": -1.51, "r²SCAN+rVV10": -1.96, "optB88-vdW": -1.38, "RPBE": 0.95, "range": "2.91 eV, 201% of their mean size (0.58 eV without RPBE)", "signs": "differ, but only by RPBE's"}, "clean": {"rev-vdW-DF2": -4.56, "r²SCAN+rVV10": -4.73, "optB88-vdW": -4.54, "RPBE": -2.96}}, "rise_of_the_top_from_the_clean_face_eV": {"rev-vdW-DF2": 3.05, "r²SCAN+rVV10": 2.77, "optB88-vdW": 3.16, "RPBE": 3.92, "range": "1.15 eV, 36% of their mean size (0.39 eV without RPBE)", "signs": "agree"}, "rates": {"about": "By transition-state theory, at kT/h over the highest in free energy of the top and the two sides, with no tunnelling, diffusion or count of equivalent paths. Where two fragments meet, a constant is per site, and is to be multiplied by both coverages. The adsorbate's atoms vibrate harmonically on a rigid slab, with imaginary modes and those under 50 cm⁻¹ raised to that, which understates the entropy of what is loosely bound. They leave out the layer's own vibrations and the entropy of its arrangements. The products apart have no energy here, so no rise to them is counted.", "°C": [200, 300, 400], "forward": {"rev-vdW-DF2_zero_point_change_to_the_top_eV": -0.02, "rev-vdW-DF2_prefactor_over_the_top_at_300_°C_per_s": "5.2e+12", "log10_rate_constant_per_s": {"rev-vdW-DF2": [7.7, 8.6, 9.2], "r²SCAN+rVV10": [6.0, 7.2, 8.0], "optB88-vdW": [8.7, 9.4, 9.9], "RPBE": [10.0, 10.5, 10.8], "range": [4.0, 3.3, 2.8], "range_without_RPBE": [2.7, 2.2, 1.9]}}, "from_the_gas": {"about": "Of an ideal gas that is trapped at every collision, and then either leaves or takes this step, on 15 sites a nm². It assumes a free way to where the path begins, which may be a ready hole in the layer, so the real chance may be orders of magnitude lower.", "collisions_per_site_and_s_at_10_Pa": [5600.0, 5100.0, 4700.0], "log10_chance_per_collision_if_the_way_in_is_free": {"rev-vdW-DF2": [0.0, 0.0, 0.0], "r²SCAN+rVV10": [0.0, 0.0, 0.0], "optB88-vdW": [0.0, 0.0, 0.0], "RPBE": [-17.3, -15.3, -13.9], "range": [17.3, 15.3, 13.9], "range_without_RPBE": [0.0, 0.0, 0.0]}}}, "in_rev-vdW-DF2": {"apart": {"RhCl3*": "Rh to 2 Al and 2 Rh; Cl to 1 Rh; Cl to 1 Al and 1 Rh"}, "along_the_path": {"before": {"eV_against_the_top_on_the_structures_mesh": -0.4, "parting_Rh1–Cl4_Å": 2.33, "bonded": "Rh to 1 Al and 2 Rh; Cl to 1 Al and 1 Rh"}, "top": {"eV_against_the_top_on_the_structures_mesh": 0.0, "parting_Rh1–Cl4_Å": 3.05, "bonded": "Rh to 1 Al and 2 Rh; Cl to 2 Al and 1 Rh"}, "after": {"eV_against_the_top_on_the_structures_mesh": -0.4, "parting_Rh1–Cl4_Å": 4.19, "bonded": "Rh to 2 Al and 2 Rh; Cl to 2 Al and 1 Rh"}}, "at_the_top": {"bonds_to_the_slab_Å": {"Rh1–Al(s)": [2.38], "Rh1–Rh(s)": [2.68, 3.07], "Cl4–Al(s)": [2.39, 2.61], "Cl4–Rh(s)": [2.49]}, "own_bonds_Å": {"Rh1–Cl2": 2.28, "Rh1–Cl3": 2.33}, "bader_charge_e": -1.6, "bader_charges_e": {"Rh1": -0.01, "Cl2": -0.45, "Cl3": -0.45, "Cl4": -0.69}, "work_function_eV": {"the_layer_alone": 4.65, "with_it": 5.66}, "wavenumbers_cm-1": "48i 79 86 103 116 138 167 172 184 233 286 320", "to_the_nearest_spectators_Å": ["Rh1–H(l) 2.32", "Cl2–H(l) 2.34", "Cl2–H(l) 2.45"], "structure_Å": "Rh1 0.00 0.00 2.12; Cl2 -0.14 1.78 3.55; Cl3 -0.74 -1.27 3.92; Cl4 1.08 -2.85 1.88; Al(s) -1.15 0.30 0.06; Rh(s) 1.55 0.25 -0.04; Rh(s) -0.26 -2.12 -0.09; Al(s) 2.39 -2.24 -0.02; Al(s) 0.57 -4.70 0.12; H(l) -2.30 -0.28 2.24; H(l) 0.50 3.55 2.17; H(l) -1.93 2.82 2.23"}}, "notes": ["In RPBE the reactant lies above the free molecule at this structure, so barriers and rates from that state mean little there."], "doubts": ["The barrier to getting through the layer from the gas has no estimate here, and may be what limits this step.", "Some of these results are doubtful; see the notes after them."], "notes_on_the_results": {"doubts": ["In rev-vdW-DF2 1 of 6 starts of RhCl3* didn't stay as they were. The lowest of those bonded to a spectator, or changed or pushed off one, 0.85 eV below the given state, which may be short-lived.", "In rev-vdW-DF2 3 of 6 starts of RhCl3* on the clean face didn't stay as they were. The lowest of those became RhCl2* + Cl*, 0.70 eV below the given state, which may be short-lived.", "On PET-MAD 102 of 112 starts of RhCl3* on the clean face broke up, so it may split as it lands. Its state is only the lowest that stayed whole."]}, "run_times": ["a search for a fragment's layers with the learned potential PET-MAD (120 atoms): 3,419 s on 16 vCPUs (AMD EPYC).", "anneals by molecular dynamics, and relaxations with a learned potential, and not DFT (96 atoms): 130 s on one shared H100.", "relaxations with a learned potential, and not DFT (96 atoms): 2 s on one shared H100.", "rev-vdW-DF2 relaxation of a slab in our DFT code, 4 runs (96 atoms): 85 to 98 s each on 16 vCPUs (AMD EPYC).", "rev-vdW-DF2 single point on a slab in our DFT code, with a search for lower electronic states, 3 runs (96 to 100 atoms): 25 to 474 s each on 16 vCPUs (AMD EPYC, Intel Xeon).", "a search for a fragment's poses with the learned potential PET-MAD (68 atoms): 1,139 s on 16 vCPUs (Intel Xeon).", "a search for a step's saddles with the learned potential PET-MAD, 2 runs (68 to 100 atoms): 828 to 3,246 s each on 16 vCPUs (AMD EPYC, Intel Xeon).", "a search for a fragment's poses among spectators with the learned potential PET-MAD (100 atoms): 704 s on 16 vCPUs (AMD EPYC).", "rev-vdW-DF2 search for a saddle and its ends in our DFT code, with the learned potential PET-MAD choosing the steps (100 atoms): 420 s on 16 vCPUs (AMD EPYC).", "r²SCAN+rVV10 single point on a slab in our DFT code, with a search for lower electronic states, 2 runs (96 to 100 atoms): 139 to 151 s each on 16 vCPUs (AMD EPYC, Intel Xeon).", "optB88-vdW single point on a slab in our DFT code, with a search for lower electronic states, 2 runs (96 to 100 atoms): 58 to 85 s each on 16 vCPUs (AMD EPYC, Intel Xeon).", "RPBE single point on a slab in our DFT code, with a search for lower electronic states, 2 runs (96 to 100 atoms): 35 to 92 s each on 16 vCPUs (AMD EPYC, Intel Xeon).", "rev-vdW-DF2 force constants of an adsorbate by finite differences in our DFT code (100 atoms): 218 s on 16 vCPUs (AMD EPYC)."]}